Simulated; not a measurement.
{"formula": "BaNb2O4", "space_group": "Pbcm", "property": "refractive index and optical absorption", "method": {"name": "r²SCAN by independent particles, moved to HSE06's gap, without excitons, local fields, phonons or spin–orbit coupling", "program": "dft", "known_error": "In our tests on 54 crystals with direct gaps over 1.2 eV, it missed the refractive index measured below the gap by 3% on average, while Abbe numbers were about a quarter too high, and absorption near the edge was often only half the measured."}, "notes": ["The onsets share the error of HSE06's gap. In our tests on 150 semiconductors to which it gave 1 to 4 eV, HSE06 missed the measured gap by 0.3 eV on average, and was up to about 1 eV too narrow in ionic ones."], "structure": {"cell": {"a": 5.12, "b": 13.248, "c": 5.907}, "sites": [["Ba", "4d", 0.2085, 0.0038, 0.25], ["Nb", "4c", 0.3481, 0.25, 0], ["Nb", "4d", 0.1533, 0.748, 0.25], ["O", "4d", 0.4815, 0.6519, 0.25], ["O", "4d", 0.4882, 0.8451, 0.25], ["O", "8e", 0.0127, 0.1513, 0.5045]], "relaxed_in": "r²SCAN", "starting_structure": "a guess, made by putting other elements into another crystal's structure, and relaxing or resizing it with learned potentials"}, "values": {"refractive_index_at_long_wavelengths": 2.79, "electronic_permittivity": 7.77, "refractive_index_at_589_nm": 2.97, "refractive_index_at_589_nm_by_polarisation": {"along a": 3.24, "along b": 2.23, "along c": 3.33}, "birefringence_at_long_wavelengths": 0.687, "birefringence_at_589_nm": 1.098, "abbe_number": null, "onset_of_direct_absorption_at_1_per_μm_eV": 1.59, "onset_above_band_gap_eV": 0.13, "onset_of_direct_absorption_at_10_per_μm_eV": 2.01, "direct_absorption_at_589_nm_per_μm": 14, "efficiency_of_an_ideal_solar_cell_0.5_μm_thick_by_direct_absorption_percent": 27.2}, "ground_state": {"method": "r²SCAN", "program": "dft", "energy_above_hull_meV_per_atom": 44, "magnetic_order": "none"}, "notes_on_the_results": {"notes": ["Every transition is moved up by 0.52 eV, which makes the least direct gap 1.52 eV, as in HSE06. The band gap in HSE06 is 1.46 eV, and without phonons nothing is absorbed between the two.", "The transition across r²SCAN's least direct gap, at Γ, is weak: its Kane energy 2|p|²/m is 0.52 eV, as a mean over polarisations (0.00 along a, 1.6 along b and 0.00 along c). That is summed over the 2 transitions within about 0.03 eV of the lowest. The first transition at that point whose mean Kane energy is 1 eV or more lies 0.88 eV higher.", "Some polarisation reaches 1 per μm at 1.53 eV, and at 1.80 eV all of them do, a spread of 0.27 eV. By axis, it is first reached at 1.74 eV along a, 1.53 eV along b and 1.80 eV along c.", "Up to 9 eV, the mean ε₂, smoothed, has peaks of 3.3 at 2.1 eV, 8.7 at 3.4 eV, 9.2 at 4.3 eV and 4.7 at 5.7 eV.", "Light of 589 nm lies above the direct gap, so the index there is the real part of a complex one, which we haven't tested and which can change fast with the wavelength. The mean index doesn't rise from 656 nm to 486, where it is 3.29 and 3.27, so it has no Abbe number.", "Sunlight (AM1.5G) offers 30.5 mA/cm² above the band gap of 1.46 eV, of which a film 500 nm thick on a mirror, with no reflection at its front, absorbs 25.5 by direct transitions. With only the radiative loss of a perfect absorber with that gap, a film's efficiency would be 27.2%.", "The remaining notes are on the crystal's structure and ground state.", "At its size, the gap in r²SCAN is typically 20 to 40% too narrow, by our tests, and can be under half the real one."]}, "run_times": {"this_property": ["HSE06 single point with band energies (28 atoms, 36 k-points, bands at 3 k-points): 37 s on 32 vCPUs (AMD EPYC).", "HSE06 single point (28 atoms, 36 k-points): 99 s on 32 vCPUs (AMD EPYC).", "r²SCAN single point with independent-particle optics (28 atoms, 80 k-points, 145 empty bands): 27 min on 4 vCPUs (AMD EPYC).", "r²SCAN single point with independent-particle optics (28 atoms, 80 k-points, 1 k-point for the optics, 97 empty bands): 18 s on 16 vCPUs (AMD EPYC).", "Together these used 3.1 vCPU-hours."]}}